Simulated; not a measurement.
{"formula": "Zn4Te3Se", "space_group": "P-43m", "property": "surface energy and band edges", "of": {"face": "(1 1 0)", "terminations": ["Zn2TeSe, with Zn2Te2 at 2.11 Å beneath it as cut", "Zn2Te2, with Zn2TeSe at 2.11 Å beneath it as cut"]}, "method": {"name": "r²SCAN+rVV10 on a slab, with HSE06 for the band edges that are marked so", "program": "dft", "known_error": "In our tests on ten faces, ionisation energies were on average 0.4 eV off in HSE06 and 0.8 in r²SCAN, and up to 1.1 and 1.7 too low (MgO), and seven faces' affinities 0.3 and 0.4 eV off on average, and up to 0.9 and 1.2; the surface energy is untested."}, "notes": ["The cut breaks 5.9 Zn–Te (2.62 Å) and 2.0 Zn–Se (2.49 Å) bonds per nm², for the two new faces together.", "The slab's two sides differ, so its energy and stress are their means, and any pair of numbers is in the order of the terminations.", "The slab is bare and stoichiometric. A learned potential (PET-OMat) chose its cut and starting positions, from which r²SCAN+rVV10 relaxed it, with its middle held. A reconstruction may have been missed.", "The remaining notes are on the crystal's structure and ground state.", "The gap in r²SCAN+rVV10 is typically 20 to 30% too narrow, by our tests.", "With spin–orbit coupling a gap in r²SCAN+rVV10 is usually too narrow, so it needn't be nearer the real one than the gap without."], "structure": {"cell": {"a": 5.974}, "sites": [["Zn", "4e", 0.2406, 0.2406, 0.2406], ["Te", "3c", 0, 0.5, 0.5], ["Se", "1a", 0, 0, 0]], "relaxed_in": "r²SCAN+rVV10", "starting_structure": "an ordered model of a disordered alloy, made by putting other elements into a structure from the Materials Project or the Crystallography Open Database and relaxing it with the learned potential PET-OMat", "slab": {"atoms": 40, "thickness_A": 21.1, "surface_cell": {"a": 5.97, "b": 8.45, "gamma": 90.0}}}, "values": {"mean_surface_energy_J_per_m2": 0.44, "ionisation_energy_eV": [5.44, 5.5], "electron_affinity_eV": [3.86, 3.92], "ionisation_energy_hse06_eV": [5.7, 5.77], "electron_affinity_hse06_eV": [3.61, 3.68], "mean_tensile_surface_stress_averaged_over_directions_N_per_m": 0.3, "outer_atoms_move_out_from_slab_middle_A": [{"Zn": -0.49, "Se": 0.03, "Te": 0.25}, {"Zn": -0.57, "Te": 0.23}]}, "ground_state": {"method": "r²SCAN+rVV10", "program": "dft", "energy_above_hull_meV_per_atom": 18, "magnetic_order": "none"}, "notes_on_the_results": {"notes": ["The values leave out spin–orbit coupling, which takes the crystal's gap from 1.58 to 1.34 eV, and can move both band edges."]}, "run_times": {"this_property": ["The learned potential PET-OMat, first guess at the structure, which DFT may not use (8 atoms): 9 s on 4 vCPUs (Intel Xeon).", "The learned potential PET-OMat, screening and relaxations of candidate slabs, 4 runs (at most 128 atoms): from 57 s (1 face) to 2.3 min (9 faces) on 16 vCPUs, summing to 5.9 min.", "r²SCAN+rVV10 single point, 12 runs: from 6 s (8 atoms, 80 k-points) to 2.6 min (8 atoms, 1,134 k-points) on 4 vCPUs, summing to 10 min.", "r²SCAN+rVV10 single point, 9 runs: from 20 s (32 atoms, 16 k-points, cell with vacuum) to 14 min (96 atoms, 21 k-points, cell with vacuum) on 16 vCPUs, summing to 32 min.", "r²SCAN+rVV10 relaxation in a fixed cell, 3 runs (cell with vacuum): from 44 s (24 atoms, 6 k-points, 4 steps) to 2.9 min (24 atoms, 9 k-points, 5 steps) on 4 vCPUs, summing to 4.8 min.", "r²SCAN+rVV10 relaxation in a fixed cell (32 atoms, 9 k-points, cell with vacuum, 4 steps): 22 s on 16 vCPUs (AMD EPYC).", "r²SCAN+rVV10 single point with band energies, 2 runs (cell with vacuum): 64 s (32 atoms, 16 k-points, bands at 24 k-points) and 71 s (40 atoms, 12 k-points, bands at 22 k-points) on 16 vCPUs (AMD EPYC).", "r²SCAN+rVV10 single point with band energies, 2 runs (8 atoms, bands at 1 k-point): 5 s (32 k-points) and 8 s (54 k-points) on 4 vCPUs (AMD EPYC).", "HSE06 single point with band energies (8 atoms, 54 k-points, bands at 1 k-point): 21 s on 16 vCPUs (AMD EPYC).", "HSE06 single point, 2 runs (24 atoms, cell with vacuum): 8.2 min (9 k-points) and 8.3 min (6 k-points) on 16 vCPUs (AMD EPYC).", "Together these used 16 vCPU-hours.", "These runs were for 6 cuts of its faces together."]}}